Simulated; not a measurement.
{"formula": "CuIn3Se5", "space_group": "P1", "property": "Pockels effect", "method": {"name": "r²SCAN perturbation theory for χ⁽²⁾, the Raman tensors and the Born charges, and r²SCAN+rVV10 finite displacements for the vibrations at Γ, in a clamped cell at 0 K and at low optical frequency", "program": "The DFT code, with our own scripts for combining those by Veithen, Gonze and Ghosez's formula", "known_error": "The error of these figures isn't known, since our tests against measurement counted no such run."}, "notes": ["Copper's filled 3d levels lie too high in r²SCAN, which often makes the gap far too narrow, so the electrons' response may be several times too large.", "The remaining notes are on the crystal's structure and ground state.", "r²SCAN+rVV10 puts Cu's and Ag's filled d levels too high, so such a compound's gap is typically 0.6 to 1.1 eV too narrow, and can close."], "caution": "Some of these results are doubtful; see the notes after them.", "values": {"largest_r_pm_per_V": null, "largest_n3r_pm_per_V": null, "largest_n3r_over_the_permittivity_along_the_field_pm_per_V": null}, "structure": {"cell": {"a": 5.736, "b": 7.06, "c": 7.08, "alpha": 80.2, "beta": 66.19, "gamma": 66.24}, "sites": [["Cu", "1a", 0, 0, 0], ["In", "1a", 0.4312, 0.3665, 0.8015], ["In", "1a", 0.6547, 0.5809, 0.1975], ["In", "1a", 0.8395, 0.8003, 0.5813], ["Se", "1a", 0.0921, 0.2536, 0.1195], ["Se", "1a", 0.2747, 0.4571, 0.484], ["Se", "1a", 0.4509, 0.7052, 0.9007], ["Se", "1a", 0.6509, 0.9188, 0.2889], ["Se", "1a", 0.9229, 0.0933, 0.683]], "relaxed_in": "r²SCAN+rVV10", "starting_structure": "a calculated one from the Materials Project"}, "ground_state": {"method": "r²SCAN+rVV10", "program": "dft", "energy_above_hull_meV_per_atom": 4, "magnetic_order": "none"}, "notes_on_the_results": {"notes": ["This run failed a check, so its figures are only in these notes, as calculated, and aren't given as values. In r²SCAN+rVV10 the least direct gap is only 0.55 eV, under our limit of 0.7 eV, below which a response of third order depends strongly on the gap, and may not be converged.", "The electrons' response keeps r²SCAN's own gap, which is about 0.6 eV on its k-mesh, though a mesh can miss the band edges. The cell is clamped, as above its acoustic resonances, so the part that a piezoelectric strain adds is left out.", "r in pm/V, with its electrons' and its ions' parts in brackets, and x along a and y in the plane of a and b: r₅₃ = +3.66 (+2.64, +1.01), r₆₃ = −3.59 (−2.95, −0.64), r₄₁ = −3.50 (−3.02, −0.48), r₅₂ = −3.36 (−3.03, −0.33), r₃₁ = +3.32 (+2.66, +0.66), r₂₁ = −2.25 (−1.48, −0.77), and the other independent entries are smaller.", "The largest coefficient for any polarisation of the light and direction of the field is 7.09 pm/V, for light polarised at θ = 49° from z and φ = −146° from x, and a field at θ = 45° from z and φ = −146° from x. The clamped permittivity along that field is 12.1.", "Of that coefficient, taken as positive, the electrons give +5.96 pm/V and the ions +1.13. The ions' largest part comes from the vibration at 158 cm⁻¹ (−0.50 pm/V, with its kinetic energy 82% on Se and 15% on In).", "The electrons' refractive index n at low frequency is 2.894 for light polarised at θ = 45° from z and φ = 117° from x; 2.936 at θ = 47° from z and φ = −43° from x; 2.944 at θ = 80° from z and φ = −143° from x (x lies along a, and z is normal to a and b). A field E changes the refractive index n by −n³rE/2.", "The product n³r reaches 179 pm/V, for about the same light and field as r.", "The ratio of n³r to the clamped permittivity along the field reaches 14.8 pm/V, for about the same light and field as r."]}, "run_times": {"this_property": ["r²SCAN DFPT Raman tensors and χ⁽²⁾ with their ground state (9 atoms, 4×4×4 k-mesh, 252-point k-mesh for the density and further k-points of its own for the field's response): 2.1 h on 16 vCPUs (Intel Xeon).", "r²SCAN+rVV10 finite-difference Γ-point phonons with their ground state (9 atoms, 210 k-points): 21 s on one H100 GPU.", "r²SCAN DFPT permittivity and Born charges with their ground state (9 atoms, 210 k-points, further k-points of its own for the field's response): 11 s on one H100 GPU.", "Together these used 33 vCPU-hours and 32 s of an H100."]}}